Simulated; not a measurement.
{"formula": "RaCa(BO3)F", "space_group": "Cm", "property": "electric field gradients and quadrupole couplings", "method": {"name": "r²SCAN", "program": "dft", "known_error": "In our tests on 74 crystals, 83 quadrupole couplings of various elements lay typically 10% from the measured ones, and within 25% four times in five, though small ones can be far off."}, "notes": ["The gradients are for atoms at rest. Vzz is the tensor's principal value of largest size. A coupling is the size of eQVzz/h, for the isotope's tabulated quadrupole moment Q (Stone, IAEA, INDC(NDS)-0833, 2021). A site's number counts its element's sites in the structure's order.", "We haven't compared a gradient at Ra1 and Ra2 with measurement, so the known error doesn't cover it.", "The values leave out spin–orbit coupling.", "The remaining notes are on the crystal's structure and ground state.", "Nearly all the compounds of Ra from which the hull is built are copies of like elements' compounds, so a missing competing phase is likelier than usual.", "The gap in r²SCAN is typically 20 to 30% too narrow, by our tests."], "values": {"sites": {"Ra1": {"Vzz_1e21_V_per_m2": -27.3, "asymmetry": 0.32}, "Ra2": {"Vzz_1e21_V_per_m2": -28.7, "asymmetry": 0.32}, "Ca1": {"Vzz_1e21_V_per_m2": -1.67, "asymmetry": 0.68, "isotope": "43Ca", "quadrupole_coupling_size_MHz": 1.65, "highest_NQR_line_MHz": 0.337}, "Ca2": {"Vzz_1e21_V_per_m2": -1.4, "asymmetry": 0.51, "isotope": "43Ca", "quadrupole_coupling_size_MHz": 1.38, "highest_NQR_line_MHz": 0.289}, "B1": {"Vzz_1e21_V_per_m2": 2.69, "asymmetry": 0.0, "Vzz_axis": "at 89° to its shortest bond (to O)", "isotope": "11B", "quadrupole_coupling_size_MHz": 2.64, "highest_NQR_line_MHz": 1.32}, "B2": {"Vzz_1e21_V_per_m2": 2.67, "asymmetry": 0.01, "Vzz_axis": "along c", "isotope": "11B", "quadrupole_coupling_size_MHz": 2.62, "highest_NQR_line_MHz": 1.31}, "O1": {"Vzz_1e21_V_per_m2": -6.97, "asymmetry": 0.27, "isotope": "17O", "quadrupole_coupling_size_MHz": 4.32, "highest_NQR_line_MHz": 1.28}, "O2": {"Vzz_1e21_V_per_m2": -5.14, "asymmetry": 0.71, "isotope": "17O", "quadrupole_coupling_size_MHz": 3.18, "highest_NQR_line_MHz": 0.883}, "O3": {"Vzz_1e21_V_per_m2": -5.18, "asymmetry": 0.66, "isotope": "17O", "quadrupole_coupling_size_MHz": 3.21, "highest_NQR_line_MHz": 0.897}, "O4": {"Vzz_1e21_V_per_m2": -6.18, "asymmetry": 0.38, "isotope": "17O", "quadrupole_coupling_size_MHz": 3.82, "highest_NQR_line_MHz": 1.12}, "O5": {"Vzz_1e21_V_per_m2": -4.86, "asymmetry": 0.75, "isotope": "17O", "quadrupole_coupling_size_MHz": 3.01, "highest_NQR_line_MHz": 0.83}, "F1": {"Vzz_1e21_V_per_m2": 0.94, "asymmetry": 0.19}, "F2": {"Vzz_1e21_V_per_m2": 0.73, "asymmetry": 0.1}}}, "structure": {"cell": {"a": 8.943, "b": 15.985, "c": 4.464, "beta": 90.92}, "sites": [["Ra", "2a", 0, 0, 0], ["Ra", "4b", 0.076, 0.3513, 0.9601], ["Ca", "2a", 0.3318, 0, 0.5014], ["Ca", "4b", 0.4094, 0.3055, 0.459], ["B", "2a", 0.7118, 0, 0.4788], ["B", "4b", 0.2181, 0.1641, 0.4709], ["O", "2a", 0.583, 0, 0.6441], ["O", "4b", 0.1221, 0.0962, 0.4817], ["O", "4b", 0.1605, 0.2445, 0.4689], ["O", "4b", 0.277, 0.4256, 0.3973], ["O", "4b", 0.3712, 0.1524, 0.4626], ["F", "2a", 0.3204, 0, 0.0022], ["F", "4b", 0.4033, 0.3091, 0.9573]], "relaxed_in": "r²SCAN", "starting_structure": "a guess, made by putting other elements into another crystal's structure, with its cell estimated from like compounds, by learned potentials and a fit to DFT's volumes"}, "ground_state": {"method": "r²SCAN", "program": "dft", "energy_above_hull_meV_per_atom": 0, "magnetic_order": "none"}, "notes_on_the_results": {"notes": ["By Löwdin's projections, B1's p orbital along the axis of Vzz holds 0.58 electrons, and the two across it 0.65 each on average; B2's p orbital along the axis of Vzz holds 0.55 electrons, and the two across it 0.65 each on average. These counts move charge from anions to cations, so they compare only between sites with like neighbours, and to about 0.03 electron. In our tests an imbalance of under 0.2 electron followed the gradient poorly."]}, "run_times": {"this_property": ["r²SCAN single point with electric field gradients (21 atoms, 144 k-points): 44 s on 16 vCPUs (Intel Xeon).", "r²SCAN single point (21 atoms, 144 k-points): 44 s on 16 vCPUs (Intel Xeon).", "Together these used 23 vCPU-minutes."]}}